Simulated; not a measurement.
{"formula": "LaZn2In2", "space_group": "I4/mmm", "property": "orbital make-up of the electronic states", "method": {"name": "r²SCAN, with Löwdin's projections of the states", "program": "our DFT code", "known_error": "In our tests on 61 crystals, our DFT code and VASP agreed within 0.05 eV on a centre and 1 point on a share nine times in ten, but another choice of orbitals often changes a share by 10 to 60% of itself, and typically moves a centre by 0.1 eV, or by 0.3 for an early metal's d and 0.7 for a metal's p."}, "notes": ["Our DFT code projects the states on free atoms' orbitals, made orthogonal by Löwdin's method, and our own script averages over energy, so counts and shares are approximate.", "A shell's centre is the mean energy of the middle 80% of its filled states, over all its element's atoms, and its marks are the means around their 10% and 90% points. Its count includes its share of the bonds, so a formally empty shell has one too.", "In our tests against measurement (in arXiv:1505.05245 and arXiv:2007.11150), r²SCAN put the d states of Zn and Cd 1.6 to 3.2 eV too high.", "Energies are from the Fermi level, and states are counted down to −12 eV, or −17 for La 5d, Zn 3d, In 5s and In 5p. A shell may have gaps between its marks, so its centre is a mean and needn't be a level. Weight in a distant band can pull a mark far out, and the centre too.", "Densities of states are of both spins, and are converged to about 5%, except beside narrow peaks and in dips. Those at the Fermi level are averaged over about 0.1 eV, so beside a steep edge they take in its tail.", "The rest of the states lies in shells that aren't named, such as most elements' outer s, or in no orbital, as between the atoms. Most metals' empty p shells aren't projected on, so their neighbours' counts and shares take in part of that weight.", "The d shell of La is wide enough to take in part of the neighbours' states, so its weight in the filled states and at the Fermi level can be too high.", "The f shell of La is empty in the free atom, so its count is mixed in from other states, and its weight in the filled states and at the Fermi level depends much on the projection.", "These states are calculated without spin–orbit coupling, which would split In 5p."], "structure": {"cell": {"a": 4.44, "c": 11.431}, "sites": [["La", "2a", 0, 0, 0], ["Zn", "4e", 0, 0, 0.3952], ["In", "4d", 0, 0.5, 0.25]], "relaxed_in": "r²SCAN", "starting_structure": "a calculated one from the Open Quantum Materials Database"}, "values": {"filled_shells": {"La 5d": {"electrons_per_atom": 2.4, "centre_eV": -1.96, "lower_mark_eV": -6.0, "upper_mark_eV": -0.3}, "La 4f": {"electrons_per_atom": 0.1, "centre_eV": -1.42, "lower_mark_eV": -4.6, "upper_mark_eV": -0.2}, "Zn 3d": {"electrons_per_atom": 9.9, "centre_eV": -7.54, "lower_mark_eV": -7.9, "upper_mark_eV": -7.2}, "In 5s": {"electrons_per_atom": 1.2, "centre_eV": -5.77, "lower_mark_eV": -8.9, "upper_mark_eV": -2.2}, "In 5p": {"electrons_per_atom": 2.6, "centre_eV": -2.94, "lower_mark_eV": -7.3, "upper_mark_eV": -0.7}}, "states_at_the_fermi_level_per_eV_per_atom": 0.29, "mean_states_per_eV_per_atom_in_ranges_from_the_fermi_level": {"−1.5 to 0 eV": 0.5, "−0.3 to 0 eV": 0.32, "0 to 0.3 eV": 0.23, "0 to 1.5 eV": 0.39}, "shares_at_the_fermi_level_percent": {"La 5d": 42, "In 5p": 31, "La 4f": 6, "In 5s": 4, "Zn 3d": 1, "the rest": 16}, "states_at_the_fermi_level_per_eV_per_atom_of_its_element": {"La 5d": 0.62, "La 4f": 0.088, "Zn 3d": 0.008, "In 5s": 0.03, "In 5p": 0.23}}, "ground_state": {"method": "r²SCAN", "program": "our DFT code", "energy_above_hull_meV_per_atom": 0, "magnetic_order": "none"}, "notes_on_the_results": {"notes": ["Within 1.5 eV of the Fermi level the density of states, per eV and atom and averaged over about 0.1 eV, is highest (1.02) at the upper end of that range. Within 1.5 eV of the Fermi level it is lowest (0.18) at +0.75 eV."]}, "run_times": {"this_property": ["Our DFT code, r²SCAN single point with density of states (5 atoms, 9×9×9 k-mesh, 16×16×16 k-mesh for the density of states): 35 s on 4 vCPUs (AMD EPYC)."]}}